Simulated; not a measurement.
{"formula": "Li2Cd(CO3)2", "space_group": "R-3", "property": "electric field gradients and quadrupole couplings", "method": {"name": "r²SCAN+rVV10", "program": "dft", "known_error": "In our tests on 74 crystals, 83 quadrupole couplings of various elements lay typically 10% from the measured ones, and within 25% four times in five, though small ones can be far off."}, "notes": ["The gradients are for atoms at rest. Vzz is the tensor's principal value of largest size. A coupling is the size of eQVzz/h, for the isotope's tabulated quadrupole moment Q (Stone, IAEA, INDC(NDS)-0833, 2021).", "The remaining notes are on the crystal's structure and ground state.", "The gap in r²SCAN+rVV10 is typically 20 to 30% too narrow, by our tests."], "caution": "Some of these results are doubtful; see the notes after them.", "values": {"sites": {"Li": {"Vzz_1e21_V_per_m2": 0.1, "asymmetry": 0.0, "Vzz_axis": "along c", "isotope": "7Li", "quadrupole_coupling_size_MHz": 0.097, "highest_NQR_line_MHz": 0.048}, "Cd": {"Vzz_1e21_V_per_m2": -4.77, "asymmetry": 0.0}, "C": {"Vzz_1e21_V_per_m2": 3.08, "asymmetry": 0.0}, "O": {"Vzz_1e21_V_per_m2": 12.2, "asymmetry": 0.99, "isotope": "17O", "quadrupole_coupling_size_MHz": 7.56, "highest_NQR_line_MHz": 2.0}}}, "structure": {"cell": {"a": 4.791, "c": 16.693}, "sites": [["Li", "6c", 0, 0, 0.2009], ["Cd", "3a", 0, 0, 0], ["C", "6c", 0, 0, 0.4181], ["O", "18f", 0.0024, 0.2699, 0.4189]], "relaxed_in": "r²SCAN+rVV10", "starting_structure": "a calculated one, made by putting other elements into a structure from the Materials Project or the Crystallography Open Database and relaxing it with the learned potential PET-OMat"}, "ground_state": {"method": "r²SCAN+rVV10", "program": "dft", "energy_above_hull_meV_per_atom": 30, "magnetic_order": "none"}, "notes_on_the_results": {"notes": ["Where the asymmetry is near 1, Vzz's sign and axis say little."]}, "run_times": {"this_property": ["r²SCAN+rVV10 single point with electric field gradients (11 atoms, 432 k-points): 17 s on 4 vCPUs (Intel Xeon)."]}}